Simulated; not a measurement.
{"formula": "Rb2VAs2", "space_group": "Ibam", "property": "altermagnetism and spin splitting", "method": {"name": "r²SCAN+rVV10", "program": "dft", "known_error": "Its classing of a given order agreed with a second analysis for all 137 antiferromagnets in our tests, so it is as sure as the calculated order and structure."}, "notes": ["In the calculated order, spins are parallel out to 6.25 Å, and opposed in all of the V–V pairs at 7.42 Å and in half at 7.83 Å. The real crystal's pattern can be another.", "The remaining notes are on the crystal's structure and ground state.", "r²SCAN+rVV10 can choose the wrong magnetic order, or give one to a crystal that really has none."], "caution": "The crystal's structure or ground state is in some doubt; see the notes after the results.", "values": {"is_altermagnet": false, "largest_spin_moment_within_a_sphere_μB": 1.34}, "structure": {"cell": {"a": 7.415, "b": 13.797, "c": 6.254}, "sites": [["Rb", "8j", 0.1514, 0.3478, 0], ["V", "4a", 0, 0, 0.25], ["As", "8j", 0.1747, 0.0947, 0]], "relaxed_in": "r²SCAN+rVV10", "starting_structure": "a calculated one from the Open Quantum Materials Database"}, "ground_state": {"method": "r²SCAN+rVV10", "program": "dft", "energy_above_hull_meV_per_atom": 0, "magnetic_order": "antiferromagnetic"}, "notes_on_the_results": {"notes": ["It isn't an altermagnet, since a translation takes one spin's atoms to the other's, which makes the two spins' bands the same at every k-point. None of the orders that were searched is one.", "The remaining notes are on the crystal's structure and ground state.", "Calculated moments can open a gap as narrow as this crystal's in one that is really a metal, as r²SCAN's do in TaSe₂, though a real gap may also be wider."]}}